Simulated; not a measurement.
{"formula": "BaTiSi3O9", "space_group": "P-6c2", "property": "Raman spectrum", "method": {"name": "harmonic modes at Γ, from force constants, Born charges and Raman tensors by perturbation theory in r²SCAN, with Placzek's formula for a powder's areas at 532 nm and 300 K, off resonance", "program": "The DFT code, with our own scripts for the modes, their symmetries and their areas", "known_error": "In our tests on 40 insulators, half of 110 measured Raman lines were met within 1.4%, and nine in ten within 7%; the line of largest area was the one that is measured strongest in 8 of 10 crystals (whose spectra we took from memory), and no efficiency was set against a measured one."}, "notes": ["Strongest means of largest area. Widths aren't calculated, and a narrow line may stand taller.", "Only a few kinds of bond are examined in naming a mode's motion, so it may also stretch others.", "Polar modes are given at their transverse frequencies, with only the Raman area that is scattered within about 15 cm⁻¹ of those. Their longitudinal and oblique waves scatter at other frequencies, and are left out of the lines, the total and the shares.", "The remaining notes are on the crystal's structure and ground state.", "In a wide-gap oxide of Ti, V, Nb, Ta, Mo or W, the gap in r²SCAN is typically 0 to 15% below the measured edge of absorption, by our tests."], "caution": "Some of these results are doubtful; see the notes after them.", "structure": {"cell": {"a": 6.653, "c": 9.797}, "sites": [["Ba", "2a", 0, 0, 0], ["Ti", "2c", "1/3", "2/3", 0], ["Si", "6k", 0.448, 0.0443, 0.25], ["O", "6k", 0.4123, 0.2722, 0.25], ["O", "12l", 0.0969, 0.4211, 0.1131]], "relaxed_in": "r²SCAN", "starting_structure": "a measured one from the Crystallography Open Database"}, "values": {"lines_allowed_by_symmetry": 34, "strongest_line_cm-1": 944, "strongest_line_percent_of_area": 15, "strongest_line_efficiency_1e-9_per_cm_per_sr": 42, "total_efficiency_1e-9_per_cm_per_sr": 280, "lines": [{"frequency_cm-1": 75, "symmetry": "E″", "area_percent_of_strongest": 7, "kinetic_energy_and_motion": "Ba 92%"}, {"frequency_cm-1": 110, "symmetry": "E′", "area_percent_of_strongest": 10, "kinetic_energy_and_motion": "Ba 66%, O 20%"}, {"frequency_cm-1": 124, "symmetry": "E″", "area_percent_of_strongest": 15, "kinetic_energy_and_motion": "O 87%; turns Si₃O₉ groups"}, {"frequency_cm-1": 155, "symmetry": "E″", "area_percent_of_strongest": 2, "kinetic_energy_and_motion": "O 89%; bends Si₃O₉ groups"}, {"frequency_cm-1": 160, "symmetry": "E′", "area_percent_of_strongest": 23, "kinetic_energy_and_motion": "O 62%, Si 38%; shifts Si₃O₉ groups"}, {"frequency_cm-1": 201, "symmetry": "E″", "area_percent_of_strongest": 22, "kinetic_energy_and_motion": "O 61%, Ti 22%, Si 17%; bends Si₃O₉ groups"}, {"frequency_cm-1": 218, "symmetry": "E″", "area_percent_of_strongest": 70, "kinetic_energy_and_motion": "O 53%, Ti 39%"}, {"frequency_cm-1": 231, "symmetry": "E″", "area_percent_of_strongest": 16, "kinetic_energy_and_motion": "O 91%; bends Si₃O₉ groups"}, {"frequency_cm-1": 261, "symmetry": "A1′", "area_percent_of_strongest": 68, "kinetic_energy_and_motion": "O 57%, Si 43%; turns Si₃O₉ groups"}, {"frequency_cm-1": 263, "symmetry": "E′", "area_percent_of_strongest": "<1", "kinetic_energy_and_motion": "O 57%, Ti 24%, Si 18%; bends Si₃O₉ groups"}, {"frequency_cm-1": 287, "symmetry": "E′", "area_percent_of_strongest": "<1", "kinetic_energy_and_motion": "O 84%, Si 16%; bends Si₃O₉ groups"}, {"frequency_cm-1": 346, "symmetry": "A1′", "area_percent_of_strongest": 12, "kinetic_energy_and_motion": "O 73%, Si 27%; bends Si₃O₉ groups"}, {"frequency_cm-1": 350, "symmetry": "E′", "area_percent_of_strongest": 10, "kinetic_energy_and_motion": "O 49%, Ti 31%, Si 20%; bends Si₃O₉ groups"}, {"frequency_cm-1": 367, "symmetry": "E″", "area_percent_of_strongest": 62, "kinetic_energy_and_motion": "O 78%; bends Si₃O₉ groups"}, {"frequency_cm-1": 372, "symmetry": "E′", "area_percent_of_strongest": 14, "kinetic_energy_and_motion": "O 85%; bends Si₃O₉ groups"}, {"frequency_cm-1": 391, "symmetry": "E″", "area_percent_of_strongest": 20, "kinetic_energy_and_motion": "O 94%; bends Si₃O₉ groups"}, {"frequency_cm-1": 394, "symmetry": "E′", "area_percent_of_strongest": 1, "kinetic_energy_and_motion": "O 88%; bends Si₃O₉ groups"}, {"frequency_cm-1": 434, "symmetry": "E′", "area_percent_of_strongest": "<1", "kinetic_energy_and_motion": "O 71%, Si 28%; bends Si₃O₉ groups"}, {"frequency_cm-1": 473, "symmetry": "E′", "area_percent_of_strongest": 18, "kinetic_energy_and_motion": "O 56%, Ti 24%, Si 20%; bends Si₃O₉ groups"}, {"frequency_cm-1": 502, "symmetry": "E″", "area_percent_of_strongest": 9, "kinetic_energy_and_motion": "O 67%, Si 32%; bends Si₃O₉ groups"}, {"frequency_cm-1": 532, "symmetry": "A1′", "area_percent_of_strongest": 39, "kinetic_energy_and_motion": "O 84%, Si 16%; bends Si₃O₉ groups"}, {"frequency_cm-1": 535, "symmetry": "E″", "area_percent_of_strongest": 1, "kinetic_energy_and_motion": "O 56%, Si 25%, Ti 19%; bends Si₃O₉ groups"}, {"frequency_cm-1": 570, "symmetry": "A1′", "area_percent_of_strongest": 69, "kinetic_energy_and_motion": "O 91%; bends Si₃O₉ groups"}, {"frequency_cm-1": 634, "symmetry": "A1′", "area_percent_of_strongest": 3, "kinetic_energy_and_motion": "Si 59%, O 41%; stretches Si–O symmetrically"}, {"frequency_cm-1": 746, "symmetry": "E′", "area_percent_of_strongest": "<1", "kinetic_energy_and_motion": "Si 58%, O 42%; stretches Si–O"}, {"frequency_cm-1": 751, "symmetry": "E′", "area_percent_of_strongest": 2, "kinetic_energy_and_motion": "Si 58%, O 41%; stretches Si–O"}, {"frequency_cm-1": 918, "symmetry": "E′", "area_percent_of_strongest": 4, "kinetic_energy_and_motion": "O 69%, Si 31%; stretches Si–O symmetrically"}, {"frequency_cm-1": 931, "symmetry": "E′", "area_percent_of_strongest": 18, "kinetic_energy_and_motion": "O 70%, Si 29%; stretches Si–O symmetrically"}, {"frequency_cm-1": 944, "symmetry": "E″", "area_percent_of_strongest": 100, "kinetic_energy_and_motion": "O 59%, Si 41%; stretches Si–O antisymmetrically"}, {"frequency_cm-1": 955, "symmetry": "E″", "area_percent_of_strongest": 49, "kinetic_energy_and_motion": "O 60%, Si 39%; stretches Si–O antisymmetrically"}, {"frequency_cm-1": 973, "symmetry": "A1′", "area_percent_of_strongest": "<1", "kinetic_energy_and_motion": "O 78%, Si 22%; stretches Si–O antisymmetrically"}, {"frequency_cm-1": 1023, "symmetry": "E′", "area_percent_of_strongest": 3, "kinetic_energy_and_motion": "O 86%; stretches Si–O"}, {"frequency_cm-1": 1029, "symmetry": "E′", "area_percent_of_strongest": 1, "kinetic_energy_and_motion": "O 85%; stretches Si–O"}, {"frequency_cm-1": 1056, "symmetry": "A1′", "area_percent_of_strongest": 9, "kinetic_energy_and_motion": "O 74%, Si 26%; stretches Si–O"}], "optical_modes_by_where_symmetry_allows_them": {"Raman": "7A1′ + 12E″", "infrared": "6A2″", "Raman and infrared": "15E′", "neither Raman nor infrared": "5A1″ + 9A2′"}, "mean_electronic_permittivity": 3.13}, "ground_state": {"method": "r²SCAN", "program": "dft", "energy_above_hull_meV_per_atom": 0, "magnetic_order": "none"}, "notes_on_the_results": {"notes": ["The line at 218 cm⁻¹ is 70% as strong as the strongest, so the calculation's error could make them change places.", "For the three strongest lines, the sites with at least 15% of the kinetic energy are: O2 (59%) and Si (41%) in the E″ line at 944 cm⁻¹; Ti (39%), O2 (30%) and O1 (22%) in the E″ line at 218 cm⁻¹; O1 (80%) in the A1′ line at 570 cm⁻¹. An element's sites are numbered in the structure's order.", "A separate calculation of its harmonic spectrum, by frozen waves, found no imaginary mode at its own wavevectors."]}, "run_times": {"this_property": ["r²SCAN DFPT Γ-point phonons, permittivity and Born charges with their ground state (28 atoms, 48 k-points, further k-points of its own for the field's response): 1.9 min on 16 vCPUs (AMD EPYC).", "r²SCAN DFPT Raman tensors and χ⁽²⁾ with their ground state (28 atoms, 18 k-points, further k-points of its own for the field's response): 77 s on 16 vCPUs (AMD EPYC).", "Together these used 51 vCPU-minutes."]}}